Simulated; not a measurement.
{"material": "amorphous Si₆₇N₃₃ at 2.723 g/cm³", "nominal_atomic_percent": {"N": 33.0, "Si": 67.0}, "how_its_cells_were_made": "Learned potentials (NEPs) cooled 6 melts of about 100 atoms (starting temperature 3100 to 3300 K) at 5.4 to 86 K/ps, at the stated density. Of several coolings of each, the amorphous one of lowest energy was annealed by the learned potential PET-MAD. The amorphous ones were 6 from NEP89. VASP, in r²SCAN+rVV10 without spin, then relaxed each glass's atoms at 0 K. Springs hindered gas molecules from forming while it was hot. The density is an input. So fast a quench leaves far more dangling bonds than a real film has, and the composition may really crystallise or unmix.", "cell": "Number 4 of 6. One cell's values scatter about the glass's.", "atoms_in_the_cell": {"N": 34, "Si": 69}, "structure": {"method": "A learned potential's quench, last relaxed in r²SCAN+rVV10 by our DFT code.", "cubic_cell_side_angstrom": 11.376, "positions_angstrom": {"N": [[9.29, 6.06, 2.65], [9.7, 3.65, 3.9], [9.28, 8.67, 1.59], [8.85, 5.01, 6.3], [2.83, 4.72, 2.06], [4.5, 6.27, 9.16], [11.37, 6.38, 4.41], [5.57, 5.04, 1.75], [4.13, 7.29, 1.1], [6.79, 7.66, 2.26], [7.93, 3.82, 1.61], [3.03, 1.48, 8.97], [1.73, 3.42, 8.3], [3.58, 4.61, 11.1], [4.61, 3.73, 4.09], [7.87, 6.24, 0.32], [3.41, 2.4, 6.29], [5.0, 6.44, 4.03], [7.57, 3.16, 8.46], [10.55, 4.75, 8.55], [2.5, 5.32, 4.73], [1.2, 6.04, 7.07], [1.09, 0.96, 7.01], [9.6, 1.32, 9.19], [4.76, 3.65, 8.46], [7.32, 7.35, 5.1], [3.76, 6.91, 6.57], [7.82, 0.53, 7.69], [9.44, 2.22, 6.31], [6.14, 2.36, 6.26], [0.15, 4.05, 5.99], [6.19, 5.29, 6.84], [7.19, 4.81, 4.11], [6.28, 4.3, 10.58]], "Si": [[6.21, 3.64, 7.47], [6.89, 4.87, 0.7], [8.51, 4.54, 3.06], [2.92, 9.73, 10.15], [7.81, 8.7, 6.12], [2.79, 8.25, 1.74], [8.74, 2.76, 0.48], [7.09, 2.8, 10.14], [4.83, 9.74, 3.87], [0.97, 7.01, 10.49], [6.15, 7.74, 3.87], [2.23, 1.27, 5.71], [6.57, 0.61, 6.51], [2.72, 8.66, 4.02], [7.8, 10.8, 4.91], [4.88, 10.56, 7.32], [7.39, 5.66, 5.6], [8.52, 6.57, 10.09], [6.85, 8.3, 10.03], [2.53, 3.58, 0.72], [1.68, 2.17, 3.56], [1.36, 9.11, 5.95], [5.32, 10.44, 1.31], [11.05, 3.39, 0.22], [9.81, 7.91, 6.95], [9.06, 10.19, 0.72], [6.16, 8.65, 7.81], [11.19, 10.84, 0.07], [11.04, 1.46, 10.16], [3.14, 7.39, 9.57], [10.72, 5.38, 10.2], [10.5, 9.7, 8.24], [0.79, 7.21, 1.41], [9.76, 0.71, 5.33], [2.27, 7.37, 7.38], [3.35, 2.86, 7.96], [0.61, 4.51, 7.63], [9.24, 5.71, 7.87], [0.63, 9.28, 9.93], [4.08, 0.15, 9.25], [3.12, 1.4, 1.79], [5.7, 8.15, 0.91], [5.76, 0.79, 10.76], [8.71, 2.0, 7.86], [8.77, 11.14, 8.91], [10.79, 8.81, 2.52], [8.37, 7.2, 1.71], [0.06, 11.0, 6.59], [6.82, 0.09, 2.85], [0.66, 10.75, 2.27], [4.74, 4.7, 9.85], [2.94, 4.07, 3.65], [4.77, 2.43, 5.2], [4.72, 0.76, 3.53], [7.39, 10.44, 10.58], [4.04, 5.55, 1.16], [2.91, 10.49, 1.03], [5.62, 4.93, 3.46], [10.55, 0.98, 3.12], [3.56, 6.68, 4.9], [5.15, 6.58, 7.53], [10.93, 8.0, 4.81], [11.13, 3.36, 2.79], [0.97, 5.46, 5.44], [9.87, 3.75, 5.61], [1.35, 1.69, 8.6], [3.33, 10.51, 5.58], [8.69, 0.83, 1.77], [11.03, 5.79, 2.8]]}}, "density": {"method": "It's an input.", "g_per_cm3": 2.72}, "pressure": {"method": "The static pressure at that density, in r²SCAN+rVV10 by our DFT code.", "known_error": "It was within 1.5 GPa of VASP's in 19 films. It depends on the quench, and isn't a prediction of a deposited film's stress.", "gpa": 1.4}, "thermal_conductivity": {"method": "Calculated by the harmonic theory of Allen and Feldman, in r²SCAN+rVV10 without spin, by our plane-wave PAW DFT code. That relaxed the cell's atoms again at its volume, to 0.003 eV/Å, and found its force constants by perturbation theory, at 500 eV and the k-point (¼, ¼, ¼). They were interpolated to 4×4×4 wavevectors. The long-ranged forces of the Born charges are left out in this cell, where the filled and empty levels at that k-point, which may be a defect's, lie within 0.5 eV, and the levels there are smeared by 0.05 eV. A mode's diffusivity sums its couplings to the others by the heat flux, and we gave that sum's delta function a Gaussian's standard deviation of 1.3 meV, which is four spacings of the lower half of the modes. The modes have Bose–Einstein statistics, and the structure is frozen at every temperature. Anharmonicity, the long free paths of sound waves, any electrons' heat and a film's interfaces are left out.", "known_error": "It failed its check, and can read far too low. For 17 films of silicon nitride, silicon and carbon at room temperature, it gave a median 0.7 of the measured value, and 0.4 to 1.0 for eight in ten. It told them apart no better than one constant does. Hydrogenated silicon came out at a third of the measured value, and a bulk diamond-like carbon at under a tenth. Three carbon films read 0.8 to 1.5 at room temperature, and 0.4 to 0.9 at 100 K.", "cautions": ["Some of these results are doubtful; see the notes after them."], "at_300_k_w_per_m_k": 0.921, "along_x_y_and_z_at_300_k_w_per_m_k": [0.914, 0.886, 0.963], "by_temperature_w_per_m_k": {"100 K": 0.461, "150 K": 0.659, "200 K": 0.785, "250 K": 0.867, "300 K": 0.921, "400 K": 0.985, "500 K": 1.02, "600 K": 1.04}, "notes_on_the_results": {"cautions": ["In this cell, some interpolated modes away from Γ are imaginary, and are left out.", "In this cell, halving or doubling the Gaussian changes the value at 100 K by 19%."]}}, "run_times": ["r²SCAN+rVV10 relaxation, perturbation theory and Allen–Feldman sums in our DFT code (103 atoms): 648 s on 16 vCPUs (AMD EPYC)."]}